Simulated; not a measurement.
{"formula": "Sr3NiTc2O9", "space_group": "P-3m1", "property": "orbital make-up of the electronic states", "method": {"name": "r²SCAN+U (U = 2.4 eV on Ni), with Löwdin's projections of the states", "program": "our DFT code", "known_error": "In our tests on eleven compounds of Cr to Ni, VASP's U, which acts on other orbitals than our DFT code's, gave the d states 1 to 9 points more of the valence edge, in one made the lowest empty state another band's, and moved the d states' centre up by up to 0.4 eV and the anion's p down by up to 0.6 in the five where those were compared, while another choice of orbitals often changes a share by 10 to 60% of itself."}, "notes": ["Our DFT code projects the states on free atoms' orbitals, made orthogonal by Löwdin's method, and our own script averages over energy, so counts and shares are approximate.", "A shell's centre is the mean energy of the middle 80% of its filled states, over all its element's atoms, and its marks are the means around their 10% and 90% points. Its count includes its share of the bonds, so a formally empty shell has one too.", "What a shell has below the lowest energy that is counted, as in the 2s bands of N, O and F, is left out, so its count can be short.", "Energies are from the Fermi level, and states are counted down to −12 eV. A shell may have gaps between its marks, so its centre is a mean and needn't be a level. Weight in a distant band can pull a mark far out, and the centre too.", "The U lowers the filled states of the shell that it acts on and raises the empty ones, so these figures depend on its size.", "Densities of states are of both spins, and are converged to about 5%, except beside narrow peaks and in dips. Those at the Fermi level are averaged over about 0.1 eV, so beside a steep edge they take in its tail.", "The rest of the states lies in shells that aren't named, such as most elements' outer s, or in no orbital, as between the atoms. Most metals' empty p shells aren't projected on, so their neighbours' counts and shares take in part of that weight.", "The empty d shell of Sr is projected on for the shares, and not for the counts.", "The d shell of Sr is wide enough to take in part of the neighbours' states, so its weight at the Fermi level can be too high.", "The remaining notes are on the crystal's structure and ground state.", "r²SCAN+U can choose the wrong magnetic order, or give one to a crystal that really has none."], "caution": "The crystal's structure or ground state is in some doubt; see the notes after the results.", "structure": {"cell": {"a": 5.562, "c": 6.836}, "sites": [["Sr", "1a", 0, 0, 0], ["Sr", "2d", "1/3", "2/3", 0.3453], ["Ni", "1b", 0, 0, 0.5], ["Tc", "2d", "1/3", "2/3", 0.8315], ["O", "3e", 0.5, 0, 0], ["O", "6i", 0.1706, 0.8294, 0.6735]], "relaxed_in": "r²SCAN+U (U = 2.4 eV on Ni)", "starting_structure": "a calculated one from the Alexandria database"}, "values": {"filled_shells": {"Ni 3d": {"electrons_per_atom": 8.1, "centre_eV": -4.08, "lower_mark_eV": -6.6, "upper_mark_eV": -2.1}, "Tc 4d": {"electrons_per_atom": 4.6, "centre_eV": -4.93, "lower_mark_eV": -7.5, "upper_mark_eV": -0.5}, "O 2p": {"electrons_per_atom": 5.1, "centre_eV": -4.17, "lower_mark_eV": -6.9, "upper_mark_eV": -2.0}}, "states_at_the_fermi_level_per_eV_per_atom": 0.21, "mean_states_per_eV_per_atom_in_ranges_from_the_fermi_level": {"−1.5 to 0 eV": 0.18, "−0.3 to 0 eV": 0.11, "0 to 0.3 eV": 0.44, "0 to 1.5 eV": 0.3}, "shares_at_the_fermi_level_percent": {"Tc 4d": 56, "O 2p": 38, "Sr 4d": 3, "Ni 3d": 1, "the rest": 2}, "states_at_the_fermi_level_per_eV_per_atom_of_its_element": {"Sr 4d": 0.032, "Ni 3d": 0.035, "Tc 4d": 0.87, "O 2p": 0.13}}, "ground_state": {"method": "r²SCAN+U", "program": "our DFT code", "energy_above_hull_meV_per_atom": 0, "magnetic_order": "antiferromagnetic", "kind_of_order_is_decided_in_this_method": false}, "notes_on_the_results": {"notes": ["Within 1.5 eV of the Fermi level the density of states, per eV and atom and averaged over about 0.1 eV, is highest (0.93) at +1.45 eV. Unaveraged, it is under 0.002, as in a gap or a very light band, from about −1.68 to −0.88 eV.", "The remaining notes are on the crystal's structure and ground state.", "The magnetic order is undecided, since the states that were compared may fill their orbitals differently.", "In its magnetic order, a distortion strains the crystal by up to 1.8% and shifts atoms by up to 0.03 Å, which is averaged out in the structure that is given.", "The electrons with a U may settle in several states, and this is the lowest that a search found in this cell.", "The crystal comes out as a metal with its U, which suits insulators: a U favours moments, and an order of charges or orbitals that would open a gap can be missed."]}, "run_times": {"this_property": ["Our DFT code, r²SCAN+U single point with density of states, 2 runs (30 atoms, 140 k-points, 840-point k-mesh for the density of states, spin-polarised): 5.5 to 6.4 min each on 16 vCPUs (Intel Xeon).", "Of these, the runs added for the analysis of the shells (methods run: r²SCAN+U) used 89 vCPU-minutes.", "Of these, the runs added for the analysis of the Fermi level (methods run: r²SCAN+U) used 1.7 vCPU-hours.", "A calculation may also rest on runs that weren't added for it."]}}